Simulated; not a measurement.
{"formula": "Ba3PdAg", "space_group": "Cmcm", "property": "relaxed structure and formation energy", "method": {"name": "r²SCAN", "program": "dft", "known_error": "On alloys and other crystals with few anions or none in our tests, it missed measured formation enthalpies by 0.05 eV per atom and volumes by 1.5% on average. Its competing phases and elements may have used any of our builds. Put on one zero, their energies agreed within 0.13 meV per atom in nine of ten, but about one magnetic run in fifty ended in another state."}, "notes": ["A learned potential took the relaxation's first steps, and DFT finished it. No distortion of lower symmetry was looked for, except any that an order of spins or orbitals brings, so the crystal may be unstable against one.", "The hull is built from a list of measured and predicted phases of these elements, in the same method. Most of those were relaxed by a learned potential and then loosely by DFT, which in a few left the potential's cell as it was.", "In our tests the cohesive energies of 22 transition metals missed by 0.4 eV per atom on average, and a compound carries its elements' errors in proportion.", "The states at the Fermi level are averaged over about 0.1 eV.", "A label such as Ba1 counts that element's sites, in the structure's order.", "The formation energy is relative to bcc Ba, fcc Pd (ferromagnetic in r²SCAN, unlike the real metal; the moments lower that metal by about 10 meV per Pd atom) and fcc Ag.", "Our list of phases has no other structure of this formula, so none was compared."], "structure": {"cell": {"a": 4.639, "b": 15.142, "c": 11.553}, "sites": [["Ba", "4c", 0, 0.0827, 0.25], ["Ba", "8f", 0, 0.3645, 0.061], ["Pd", "4a", 0, 0, 0], ["Ag", "4c", 0, 0.7495, 0.25]], "relaxed_in": "r²SCAN", "before_relaxation": {"source": "a calculated one from the Alexandria database", "space_group": "Cmcm", "cell": {"a": 4.683, "b": 15.194, "c": 11.673}, "sites": [["Ba", "4c", 0, 0.0811, 0.25], ["Ba", "8f", 0, 0.3636, 0.0605], ["Pd", "4a", 0, 0, 0], ["Ag", "4c", 0, 0.7495, 0.25]]}}, "values": {"formation_energy_eV_per_atom": -0.344, "energy_above_hull_meV_per_atom": 34, "cohesive_energy_eV_per_atom": 2.96, "band_gap_eV": 0.0, "states_at_fermi_level_per_eV_per_atom": 0.68, "unenhanced_sommerfeld_coefficient_mJ_per_K2_per_mol_of_atoms": 1.6, "density_g_per_cm3": 5.13, "volume_Å3_per_atom": 40.58, "magnetic_order": "none", "dimensions_of_bonding": 3, "is_polar": false, "nearest_neighbours_Å": {"Ba–Pd": 3.15, "Ba–Ag": 3.43}, "neighbours": {"Ba1": "2 Pd at 3.15 Å and 2 Ag at 3.43 Å", "Ba2": "2 Pd at 3.18 Å (94° apart) and 3 Ag (2 at 3.63 and 1 at 3.99 Å)", "Pd": "6 Ba (2 at 3.15 and 4 at 3.18 Å) [octahedron, angles 86 to 94°]", "Ag": "8 Ba (2 at 3.43, 4 at 3.63 and 2 at 3.99 Å)"}, "lowest_mixture_of_other_formulas": [{"formula": "Ba2Pd", "space_group": "R3m", "share_of_atoms": 0.6, "formation_energy_eV_per_atom": -0.452, "structure_is_from": "OQMD"}, {"formula": "BaAg", "space_group": "Pnma", "share_of_atoms": 0.4, "formation_energy_eV_per_atom": -0.267, "structure_is_from": "the Materials Project"}], "energy_above_that_mixture_meV_per_atom": 34}, "notes_on_the_results": {"notes": ["No lower state came from starting with parallel or opposed spins."]}, "run_times": {"relaxation_and_ground_state": ["The learned potential PET-MAD, first guess at the structure, which DFT may not use (10 atoms): 15 s on 4 vCPUs (AMD EPYC).", "r²SCAN single point, 8 runs (10 atoms): from 15 s (96 k-points, light settings) to 99 s (96 k-points, spin-polarised, light settings) on 4 vCPUs (AMD EPYC), summing to 5.5 min.", "r²SCAN single point, 3 runs (spin-polarised, light settings): from 16 s (10 atoms, 96 k-points) to 34 s (20 atoms, 48 k-points) on 16 vCPUs (AMD EPYC), summing to 74 s.", "r²SCAN relaxation, 2 runs (10 atoms): 13 s (96 k-points, 6 steps) and 16 s (288 k-points, 2 steps) on 16 vCPUs (AMD EPYC).", "r²SCAN single point with band energies (10 atoms, 120 k-points, bands at 131 k-points): 21 s on 16 vCPUs (AMD EPYC).", "Together these used 56 vCPU-minutes."]}}